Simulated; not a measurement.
{"material": "HfSi₂ on GaP(110)", "family": "semiconductors under one contact", "design": {"semiconductor": "GaP", "face": "(110)", "contact": "HfSi2"}, "name": "HfSi₂ on GaP(110)", "semiconductor": "GaP", "semiconductor_face": "(110)", "contact": "HfSi2", "contact_structure": "C49", "contact_space_group": "Cmcm", "spin": "none, so any magnetic order is left out", "terminating_element": null, "segregated_element": null, "method": "Periodic cells of alternating semiconductor and contact, each with two interfaces and its own orientation of the contact, which takes the strain. The learned potential PET-MAD chose each cell's endings and arrangement. Our DFT code then relaxed all but the semiconductor's middle in r²SCAN (PAW, 480 eV). A barrier joins r²SCAN's Fermi level to the bulk's HSE06 band edges through the electrostatic potential in that middle, with spin–orbit coupling in the valence edge. It and the interface energy are means of the cell's two interfaces. The interface energy is against the bulk semiconductor and the strained contact, whose strain energy is the learned potential's, at the chemical potentials given, which are in the middle of any range that is left free, and against the pure element for any added atoms. That with no reservoir has each cell at the potentials that favour it least, of those that the two crystals allow. A relaxation has settled once its forces are under 0.12 eV/Å and the next step promises under 0.03 eV, or once they are under 0.35 eV/Å and two steps have gained under 0.03 eV.", "check_against_measurements": {"summary": "The calculated electron barriers were compared with 84 published values, for cleanly laid metals and a few silicides on 16 semiconductors, and their difference between two semiconductors under one contact was 0.42 eV off (root mean square), or 0.38 eV without two partly finished cases. Diamond, SiC, GaN and ZnO were then set aside, as their barriers had been 0.6 to 1.2 eV off in separate checks of changing the contact, and on the other eleven it was 0.30 eV off, against 0.58 eV for predicting none, with barriers that were 0.16 eV too low on average, and nearly 0.4 eV on ZnS, ZnTe and CdTe. The difference between two contacts on one III–V crystal was worse than predicting none, and so was that between two nitrides or other such compounds on Si or Ge. On Ge, counting a later comparison, six of the seven contacts that were calculated under 0.35 eV measure 0.49 to 0.60. The ordered alloys, InAs, GaSb, AlSb, AlP, BP, BAs, BeTe, CdSe, the polar faces of CdS, compound contacts on any of these but Si and Ge, hole barriers, interface energies and the effect of changing the face are unchecked.", "properties": {"electron barrier": {"bar": "missed, with an error in a change of 0.42 eV, against a bar of 0.40 and 1.50 for predicting no change, once two partly finished cases are counted", "least_change_taken_as_resolved": "0.45 eV"}}, "failed": {"a barrier's change between two contacts on one III–V crystal": "an error in a change of 0.22 eV, against a bar of 0.40 and 0.17 for predicting no change", "a barrier's change between two nitrides or other such compounds on Si or Ge": "an error in a change of 0.36 eV, against a bar of 0.40 and 0.26 for predicting no change"}}, "notes": ["every interface is clean and at 0 K; the search lets the outer 3 to 4 Å of each crystal mix, which for a reactive metal can take up most or all of the contact, as that may be only 11 Å thick", "the search is short and can miss the lowest arrangement, and the barriers have no image lowering or band bending", "the k-mesh is shifted to leave out the zone's centre, so states at a band's very edge aren't sampled; a negative barrier means that the Fermi level lies in the band, and its size is rough", "VASP supplied the band edges' small steps from the k-mesh to the true extrema, and the spin–orbit shift"], "caution": "Some of these results are doubtful; see the notes after them.", "electron_barrier_eV": 1.06, "hole_barrier_eV": 1.18, "hse06_band_gap_eV": 2.23, "interface_energy_J_per_m2": 0.74, "interface_energy_with_no_reservoir_J_per_m2": 1.48, "values_are": "means over the cells", "cells_without_a_result": 0, "barrier_standard_error_eV": 0.07, "barrier_standard_error_is": "from the 0.14 eV by which such a contact's cells usually scatter", "chemical_potentials_against_the_elements_eV": {"Ga": -0.53, "P": -0.53, "Hf": -0.84, "Si": -0.42}, "cells": [{"contact_face": "(110)", "contact_strains_percent": [2.5, -0.2], "area_angstrom2": 84.0, "formula": "Ga45Hf26P50Si36", "electron_barrier_eV": 0.92, "hole_barrier_eV": 1.32, "interface_energy_J_per_m2": 0.84, "rough_electron_barriers_at_the_semiconductors_upper_and_lower_faces_from_the_field_in_its_middle_eV": [0.99, 0.84], "depth_of_the_deepest_atom_whose_bonding_differs_from_the_bulks_angstrom": 3.7, "k_mesh": [4, 4, 1], "largest_force_eV_per_angstrom": 0.052, "relaxation_settled": true, "thickest_mixed_layer_angstrom": 1.2, "contact_atoms": 62, "contact_atoms_over_3.6_angstrom_from_the_semiconductors": 32, "structure_from_the_learned_potential": {"lattice_angstrom": [[7.707, 0.0, 0.0], [0.0, 10.9, 0.0], [-1.277, 3.814, 35.129]], "species": ["Si", "Si", "Si", "Si", "Si", "Si", "Si", "Si", "Si", "Si", "Si", "Si", "Hf", "Hf", "Hf", "Hf", "Hf", "Hf", "P", "P", "P", "Hf", "P", "P", "P", "Ga", "Ga", "P", "Ga", "Ga", "Ga", "Ga", "P", "Ga", "Ga", "P", "P", "P", "Ga", "P", "Ga", "P", "Ga", "P", "Ga", "P", "Ga", "P", "Ga", "P", "Ga", "P", "Ga", "P", "Ga", "P", "Ga", "P", "Ga", "P", "Ga", "P", "Ga", "P", "Ga", "P", "Ga", "P", "Ga", "P", "Ga", "P", "Ga", "P", "Ga", "P", "Ga", "P", "Ga", "P", "Ga", "P", "Ga", "P", "Ga", "P", "Ga", "P", "Ga", "P", "Ga", "P", "Ga", "P", "P", "P", "P", "Ga", "P", "Ga", "Ga", "Ga", "Ga", "Ga", "Ga", "P", "Ga", "P", "P", "P", "Hf", "P", "P", "P", "Ga", "Hf", "Hf", "Hf", "Hf", "Hf", "Hf", "Si", "Si", "Si", "Si", "Si", "Si", "Si", "Si", "Si", "Si", "Si", "Si", "Hf", "Hf", "Hf", "Hf", "Hf", "Hf", "Si", "Si", "Si", "Si", "Si", "Si", "Si", "Si", "Si", "Si", "Si", "Si", "Hf", "Hf", "Hf", "Hf", "Hf", "Hf"], "cartesian_positions_angstrom": [[3.183, 7.085, -14.844], [3.225, 10.688, -14.815], [3.174, 3.496, -14.775], [0.424, 8.913, -14.121], [0.407, 1.656, -14.036], [0.438, 5.26, -14.028], [6.611, 3.479, -13.78], [6.612, 10.732, -13.776], [6.597, 7.095, -13.738], [3.615, 1.635, -13.169], [3.699, 8.757, -13.115], [3.601, 5.271, -13.055], [1.652, 10.705, -12.556], [1.576, 7.117, -12.508], [1.61, 3.385, -12.383], [6.048, 1.711, -11.931], [6.1, 5.281, -11.913], [6.296, 8.919, -11.878], [4.268, 10.646, -11.604], [4.138, 3.647, -11.427], [0.883, 9.025, -10.737], [3.381, 8.573, -10.389], [5.643, 7.11, -9.963], [1.702, 1.721, -9.908], [2.075, 6.426, -9.77], [0.224, 4.96, -9.936], [4.063, 5.217, -9.598], [5.78, 1.495, -9.398], [7.686, 10.996, -9.556], [3.683, 0.51, -9.393], [1.838, 8.042, -7.79], [5.815, 8.167, -7.808], [3.768, 9.517, -7.841], [1.915, 2.787, -7.74], [5.907, 2.8, -7.519], [0.051, 4.19, -7.671], [7.713, 9.547, -7.678], [3.94, 4.05, -7.604], [0.007, -0.023, -5.748], [5.774, 6.852, -5.83], [0.013, 5.506, -5.747], [5.789, 1.313, -5.733], [3.824, -0.004, -5.779], [1.95, 6.822, -5.787], [3.87, 5.47, -5.748], [1.915, 1.367, -5.833], [1.927, 2.725, -3.854], [0.0, 9.538, -3.854], [1.927, 8.175, -3.854], [0.0, 4.088, -3.854], [5.781, 2.725, -3.854], [3.854, 9.538, -3.854], [5.781, 8.175, -3.854], [3.854, 4.088, -3.854], [3.854, 5.45, -1.927], [1.927, 1.362, -1.927], [3.854, 0.0, -1.927], [1.927, 6.812, -1.927], [0.0, 5.45, -1.927], [5.781, 1.362, -1.927], [0.0, 0.0, -1.927], [5.781, 6.812, -1.927], [5.781, 8.175, 0.0], [3.854, 4.088, 0.0], [5.781, 2.725, 0.0], [3.854, 9.538, 0.0], [1.927, 8.175, 0.0], [0.0, 4.088, 0.0], [1.927, 2.725, 0.0], [0.0, 9.538, 0.0], [0.0, 0.0, 1.927], [5.781, 6.812, 1.927], [0.0, 5.45, 1.927], [5.781, 1.362, 1.927], [3.854, 0.0, 1.927], [1.927, 6.812, 1.927], [3.854, 5.45, 1.927], [1.927, 1.362, 1.927], [1.927, 2.725, 3.854], [0.0, 9.538, 3.854], [1.927, 8.175, 3.854], [0.0, 4.088, 3.854], [5.781, 2.725, 3.854], [3.854, 9.538, 3.854], [5.781, 8.175, 3.854], [3.854, 4.088, 3.854], [3.841, 5.444, 5.752], [1.9, 1.357, 5.798], [3.853, 0.067, 5.683], [1.938, 6.846, 5.836], [0.031, 5.454, 5.782], [5.788, 1.389, 5.81], [-0.022, -0.004, 5.775], [5.779, 6.785, 5.785], [3.865, 9.651, 7.568], [3.825, 4.058, 7.66], [7.636, 9.534, 7.692], [5.711, 8.202, 7.664], [0.044, 3.99, 7.782], [5.748, 2.726, 7.767], [1.945, 8.269, 7.767], [1.969, 2.598, 7.8], [0.077, 5.75, 9.363], [3.894, 11.01, 9.457], [3.761, 5.558, 9.46], [5.745, 6.861, 9.578], [7.615, 10.688, 9.719], [1.956, 7.038, 9.754], [1.817, 1.131, 9.882], [5.823, 1.64, 9.981], [0.436, 3.197, 10.627], [2.918, 3.781, 10.938], [3.867, 9.257, 10.947], [7.47, 9.274, 11.67], [7.17, 5.398, 11.75], [5.174, 3.496, 12.055], [5.393, 7.544, 12.093], [5.423, 10.871, 12.153], [2.258, 1.835, 12.752], [2.213, 5.444, 12.798], [2.208, 9.031, 12.823], [0.116, 3.484, 13.278], [0.224, 10.906, 13.33], [0.158, 7.218, 13.34], [5.023, 5.448, 13.863], [4.942, 1.809, 13.999], [4.996, 9.139, 14.13], [3.518, 7.26, 14.295], [3.401, 10.902, 14.327], [3.44, 3.654, 14.348], [0.594, 5.411, 15.025], [0.605, 9.113, 15.076], [0.638, 1.85, 15.078], [6.205, 3.636, 15.557], [6.225, 7.245, 15.569], [6.256, 10.94, 15.593], [3.127, 5.462, 16.299], [3.118, 9.08, 16.309], [3.134, 1.817, 16.313], [1.043, 3.639, 16.814], [1.038, 7.243, 16.81], [1.05, 10.9, 16.818], [5.87, 5.453, 17.519], [5.885, 9.08, 17.515], [5.886, 1.836, 17.527], [4.352, 3.642, 17.871], [4.349, 7.275, 17.875], [4.37, 10.9, 17.865], [1.499, 5.46, 18.569], [1.49, 9.075, 18.558], [1.501, 1.811, 18.562], [7.138, 3.657, 19.078], [7.12, 7.271, 19.086], [7.118, 10.887, 19.072], [4.021, 5.462, 19.825], [4.017, 9.098, 19.83], [4.044, 1.813, 19.81]]}, "structure_relaxed_in_r2scan": {"lattice_angstrom": [[7.707, 0.0, 0.0], [0.0, 10.9, 0.0], [-1.218, 3.813, 35.261]], "species": ["Si", "Si", "Si", "Si", "Si", "Si", "Si", "Si", "Si", "Si", "Si", "Si", "Hf", "Hf", "Hf", "Hf", "Hf", "Hf", "P", "P", "P", "Hf", "P", "P", "P", "Ga", "Ga", "P", "Ga", "Ga", "Ga", "Ga", "P", "Ga", "Ga", "P", "P", "P", "Ga", "P", "Ga", "P", "Ga", "P", "Ga", "P", "Ga", "P", "Ga", "P", "Ga", "P", "Ga", "P", "Ga", "P", "Ga", "P", "Ga", "P", "Ga", "P", "Ga", "P", "Ga", "P", "Ga", "P", "Ga", "P", "Ga", "P", "Ga", "P", "Ga", "P", "Ga", "P", "Ga", "P", "Ga", "P", "Ga", "P", "Ga", "P", "Ga", "P", "Ga", "P", "Ga", "P", "Ga", "P", "P", "P", "P", "Ga", "P", "Ga", "Ga", "Ga", "Ga", "Ga", "Ga", "P", "Ga", "P", "P", "P", "Hf", "P", "P", "P", "Ga", "Hf", "Hf", "Hf", "Hf", "Hf", "Hf", "Si", "Si", "Si", "Si", "Si", "Si", "Si", "Si", "Si", "Si", "Si", "Si", "Hf", "Hf", "Hf", "Hf", "Hf", "Hf", "Si", "Si", "Si", "Si", "Si", "Si", "Si", "Si", "Si", "Si", "Si", "Si", "Hf", "Hf", "Hf", "Hf", "Hf", "Hf"], "cartesian_positions_angstrom": [[3.143, 7.089, -14.892], [3.184, 10.698, -14.88], [3.133, 3.506, -14.83], [0.328, 8.908, -14.203], [0.316, 1.679, -14.096], [0.38, 5.29, -14.082], [6.562, 3.507, -13.82], [6.55, 10.757, -13.821], [6.533, 7.104, -13.776], [3.558, 1.653, -13.222], [3.635, 8.774, -13.196], [3.546, 5.296, -13.095], [1.592, 10.693, -12.697], [1.541, 7.157, -12.594], [1.578, 3.386, -12.492], [5.919, 1.76, -11.995], [6.039, 5.325, -11.938], [6.199, 8.914, -11.936], [4.194, 10.689, -11.628], [4.062, 3.639, -11.442], [0.784, 9.167, -10.809], [3.305, 8.629, -10.478], [5.589, 7.172, -9.997], [1.789, 1.694, -9.838], [1.982, 6.474, -9.789], [0.124, 4.947, -9.95], [3.995, 5.291, -9.668], [5.958, 1.434, -9.432], [7.838, 10.96, -9.344], [3.811, 0.526, -9.402], [1.88, 8.024, -7.816], [5.801, 8.15, -7.816], [3.803, 9.519, -7.841], [1.94, 2.813, -7.74], [5.927, 2.792, -7.564], [0.063, 4.192, -7.676], [7.74, 9.465, -7.574], [3.965, 4.072, -7.664], [0.019, -0.003, -5.73], [5.792, 6.842, -5.812], [0.03, 5.51, -5.756], [5.786, 1.323, -5.75], [3.824, -0.017, -5.799], [1.984, 6.813, -5.793], [3.898, 5.448, -5.769], [1.931, 1.379, -5.823], [1.927, 2.725, -3.854], [0.0, 9.538, -3.854], [1.927, 8.175, -3.854], [0.0, 4.088, -3.854], [5.781, 2.725, -3.854], [3.854, 9.538, -3.854], [5.781, 8.175, -3.854], [3.854, 4.088, -3.854], [3.854, 5.45, -1.927], [1.927, 1.362, -1.927], [3.854, 0.0, -1.927], [1.927, 6.812, -1.927], [0.0, 5.45, -1.927], [5.781, 1.362, -1.927], [0.0, 0.0, -1.927], [5.781, 6.812, -1.927], [5.781, 8.175, 0.0], [3.854, 4.088, 0.0], [5.781, 2.725, 0.0], [3.854, 9.538, 0.0], [1.927, 8.175, 0.0], [0.0, 4.088, 0.0], [1.927, 2.725, 0.0], [0.0, 9.538, 0.0], [0.0, 0.0, 1.927], [5.781, 6.812, 1.927], [0.0, 5.45, 1.927], [5.781, 1.362, 1.927], [3.854, 0.0, 1.927], [1.927, 6.812, 1.927], [3.854, 5.45, 1.927], [1.927, 1.362, 1.927], [1.927, 2.725, 3.854], [0.0, 9.538, 3.854], [1.927, 8.175, 3.854], [0.0, 4.088, 3.854], [5.781, 2.725, 3.854], [3.854, 9.538, 3.854], [5.781, 8.175, 3.854], [3.854, 4.088, 3.854], [3.831, 5.449, 5.756], [1.884, 1.35, 5.776], [3.834, 0.057, 5.693], [1.925, 6.854, 5.828], [0.019, 5.459, 5.777], [5.772, 1.372, 5.796], [-0.034, -0.016, 5.793], [5.768, 6.795, 5.785], [3.836, 9.648, 7.578], [3.816, 4.02, 7.634], [7.615, 9.538, 7.723], [5.682, 8.204, 7.687], [0.015, 3.998, 7.703], [5.753, 2.71, 7.759], [1.92, 8.259, 7.792], [1.932, 2.595, 7.78], [-0.005, 5.675, 9.347], [3.875, 10.989, 9.486], [3.703, 5.528, 9.41], [5.684, 6.839, 9.577], [7.613, 10.752, 9.746], [1.894, 6.962, 9.726], [1.831, 1.186, 9.812], [5.82, 1.674, 10.007], [0.524, 3.241, 10.745], [2.982, 3.836, 11.028], [3.858, 9.266, 10.989], [7.533, 9.271, 11.696], [7.257, 5.451, 11.806], [5.254, 3.543, 12.106], [5.445, 7.55, 12.137], [5.479, 10.86, 12.148], [2.264, 1.856, 12.87], [2.243, 5.43, 12.913], [2.268, 9.066, 12.944], [0.152, 3.521, 13.36], [0.24, 10.931, 13.362], [0.199, 7.266, 13.383], [5.055, 5.486, 13.922], [5.023, 1.822, 14.007], [5.019, 9.142, 14.165], [3.547, 7.281, 14.366], [3.497, 10.932, 14.378], [3.527, 3.655, 14.416], [0.608, 5.435, 15.077], [0.609, 9.135, 15.117], [0.654, 1.86, 15.124], [6.222, 3.662, 15.607], [6.245, 7.271, 15.61], [6.254, 10.949, 15.641], [3.142, 5.476, 16.365], [3.127, 9.102, 16.352], [3.156, 1.834, 16.365], [1.064, 3.66, 16.873], [1.059, 7.266, 16.868], [1.062, 10.913, 16.876], [5.877, 5.472, 17.581], [5.891, 9.094, 17.578], [5.893, 1.849, 17.578], [4.39, 3.657, 17.937], [4.382, 7.295, 17.939], [4.394, 10.913, 17.92], [1.513, 5.485, 18.62], [1.504, 9.079, 18.613], [1.511, 1.831, 18.616], [7.143, 3.67, 19.152], [7.138, 7.287, 19.17], [7.129, 10.898, 19.139], [4.03, 5.476, 19.898], [4.024, 9.115, 19.908], [4.059, 1.827, 19.876]]}}, {"contact_face": "(010)", "contact_strains_percent": [5.4, -0.2], "area_angstrom2": 84.0, "formula": "Ga56Hf37P58Si60", "electron_barrier_eV": 1.02, "hole_barrier_eV": 1.22, "interface_energy_J_per_m2": 0.71, "rough_electron_barriers_at_the_semiconductors_upper_and_lower_faces_from_the_field_in_its_middle_eV": [1.25, 0.78], "k_mesh": [4, 4, 1], "largest_force_eV_per_angstrom": 0.086, "relaxation_settled": true, "thickest_mixed_layer_angstrom": 0.8, "contact_atoms": 97, "contact_atoms_over_3.6_angstrom_from_the_semiconductors": 74, "structure_from_the_learned_potential": {"lattice_angstrom": [[7.707, 0.0, 0.0], [0.0, 10.9, 0.0], [1.908, 2.073, 46.958]], "species": ["Hf", "Hf", "Hf", "Hf", "Hf", "Hf", "Si", "Si", "Si", "Si", "Si", "Si", "Si", "Si", "Si", "Si", "Si", "Si", "Hf", "Hf", "Hf", "Hf", "Hf", "Hf", "P", "Hf", "Ga", "Ga", "Ga", "P", "P", "P", "P", "Ga", "P", "P", "P", "Ga", "Ga", "P", "Ga", "Ga", "Ga", "Ga", "Ga", "Ga", "P", "P", "P", "P", "Ga", "P", "Ga", "P", "Ga", "P", "Ga", "P", "Ga", "P", "Ga", "P", "Ga", "P", "Ga", "P", "Ga", "P", "Ga", "P", "Ga", "P", "Ga", "P", "Ga", "P", "Ga", "P", "Ga", "P", "Ga", "P", "Ga", "P", "Ga", "P", "Ga", "P", "Ga", "P", "Ga", "P", "Ga", "P", "Ga", "P", "Ga", "P", "Ga", "P", "Ga", "P", "Ga", "P", "Ga", "P", "P", "P", "P", "P", "Ga", "Ga", "Ga", "Ga", "Ga", "Ga", "Ga", "Ga", "P", "P", "P", "P", "P", "P", "Ga", "Ga", "P", "Ga", "Ga", "P", "Ga", "Ga", "Ga", "P", "P", "Ga", "P", "P", "P", "Hf", "Hf", "Hf", "Hf", "Si", "Hf", "Hf", "Si", "Si", "Si", "Si", "Si", "Si", "Si", "Si", "Si", "Si", "Si", "Hf", "Hf", "Hf", "Hf", "Hf", "Hf", "Si", "Si", "Si", "Si", "Si", "Si", "Si", "Si", "Si", "Si", "Si", "Si", "Hf", "Hf", "Hf", "Hf", "Hf", "Hf", "Si", "Si", "Si", "Si", "Si", "Si", "Si", "Si", "Si", "Si", "Si", "Si", "Hf", "Hf", "Hf", "Hf", "Hf", "Hf", "Si", "Si", "Si", "Si", "Si", "Si", "Si", "Si", "Si", "Si", "Si", "Si"], "cartesian_positions_angstrom": [[7.71, 7.365, -17.006], [3.886, 7.365, -17.004], [7.672, 3.7, -16.982], [3.923, 3.698, -16.982], [7.669, 10.986, -16.939], [3.925, 10.987, -16.938], [1.945, 5.485, -16.409], [1.945, 9.268, -16.31], [1.944, 1.881, -16.266], [5.799, 5.596, -16.177], [5.798, 1.868, -16.119], [5.796, 9.118, -16.025], [1.942, 7.369, -15.047], [1.945, 3.728, -14.799], [5.799, 3.743, -14.675], [1.946, 11.017, -14.641], [5.798, 10.996, -14.452], [5.798, 7.326, -14.243], [3.804, 5.518, -14.126], [0.083, 5.521, -14.126], [0.091, 9.149, -14.033], [3.79, 9.142, -14.025], [3.847, 1.99, -13.982], [0.042, 1.989, -13.988], [1.949, 6.915, -12.897], [1.944, 11.079, -12.043], [5.799, 2.617, -11.835], [1.942, 2.948, -11.855], [5.793, 8.072, -11.821], [7.655, 4.226, -11.803], [3.941, 4.223, -11.802], [7.718, 9.542, -11.388], [3.863, 9.535, -11.379], [1.932, 8.238, -10.995], [5.789, 6.817, -9.771], [1.938, 1.447, -9.714], [5.793, 1.497, -9.678], [3.913, 5.372, -9.701], [7.664, 5.37, -9.7], [1.936, 6.63, -9.403], [7.649, 11.013, -9.511], [3.936, 11.016, -9.511], [5.787, 8.168, -7.782], [5.788, 2.715, -7.674], [1.934, 2.766, -7.702], [1.935, 8.157, -7.604], [3.885, 4.079, -7.728], [7.69, 4.079, -7.728], [7.721, 9.533, -7.696], [3.855, 9.534, -7.696], [-0.0, -0.001, -5.76], [5.784, 6.822, -5.828], [-0.006, 5.447, -5.78], [5.784, 1.349, -5.773], [3.861, -0.001, -5.76], [1.931, 6.789, -5.727], [3.869, 5.447, -5.781], [1.93, 1.358, -5.807], [1.927, 2.725, -3.854], [0.0, 9.538, -3.854], [1.927, 8.175, -3.854], [0.0, 4.088, -3.854], [5.781, 2.725, -3.854], [3.854, 9.538, -3.854], [5.781, 8.175, -3.854], [3.854, 4.088, -3.854], [3.854, 5.45, -1.927], [1.927, 1.362, -1.927], [3.854, 0.0, -1.927], [1.927, 6.812, -1.927], [0.0, 5.45, -1.927], [5.781, 1.362, -1.927], [0.0, 0.0, -1.927], [5.781, 6.812, -1.927], [5.781, 8.175, 0.0], [3.854, 4.088, 0.0], [5.781, 2.725, 0.0], [3.854, 9.538, 0.0], [1.927, 8.175, 0.0], [0.0, 4.088, 0.0], [1.927, 2.725, 0.0], [0.0, 9.538, 0.0], [0.0, 0.0, 1.927], [5.781, 6.812, 1.927], [0.0, 5.45, 1.927], [5.781, 1.362, 1.927], [3.854, 0.0, 1.927], [1.927, 6.812, 1.927], [3.854, 5.45, 1.927], [1.927, 1.362, 1.927], [1.927, 2.725, 3.854], [0.0, 9.538, 3.854], [1.927, 8.175, 3.854], [0.0, 4.088, 3.854], [5.781, 2.725, 3.854], [3.854, 9.538, 3.854], [5.781, 8.175, 3.854], [3.854, 4.088, 3.854], [3.851, 5.451, 5.788], [1.925, 1.354, 5.78], [3.851, -0.005, 5.772], [1.926, 6.816, 5.782], [-0.003, 5.461, 5.768], [5.776, 1.354, 5.78], [-0.003, -0.006, 5.778], [5.776, 6.816, 5.781], [-0.006, 4.063, 7.663], [3.848, 9.549, 7.707], [7.702, 9.544, 7.714], [3.847, 4.073, 7.717], [1.924, 2.72, 7.702], [5.772, 2.72, 7.702], [1.926, 8.174, 7.711], [5.771, 8.174, 7.711], [7.699, 5.383, 9.588], [3.844, 10.958, 9.603], [7.698, 10.954, 9.612], [3.846, 5.377, 9.682], [1.92, 6.732, 9.609], [5.77, 6.733, 9.608], [5.771, 1.42, 9.67], [1.918, 1.421, 9.671], [3.841, 9.522, 11.446], [7.695, 9.516, 11.456], [1.922, 8.21, 11.411], [5.76, 8.211, 11.411], [7.696, 4.135, 11.605], [5.761, 2.693, 11.692], [1.925, 2.694, 11.694], [3.844, 4.134, 11.738], [7.696, 5.899, 13.252], [3.842, 10.584, 13.551], [7.696, 10.594, 13.56], [1.927, 1.15, 13.548], [5.758, 1.151, 13.547], [3.846, 5.67, 13.59], [1.948, 7.256, 13.629], [5.738, 7.261, 13.629], [7.699, 3.9, 14.695], [1.912, 9.379, 15.649], [5.775, 9.378, 15.649], [5.875, 5.791, 15.844], [1.807, 5.789, 15.845], [3.843, 4.056, 15.785], [5.852, 2.227, 15.906], [1.836, 2.226, 15.908], [3.845, 0.355, 16.368], [3.843, 7.607, 16.398], [7.698, 0.327, 16.415], [7.698, 7.625, 16.479], [7.695, 4.007, 16.887], [3.846, 5.67, 17.8], [3.847, 2.236, 17.88], [3.846, 9.432, 17.891], [7.697, 9.444, 17.995], [7.699, 2.071, 18.14], [7.698, 5.89, 18.179], [1.976, 7.625, 18.708], [5.712, 7.623, 18.709], [1.976, 0.325, 18.722], [5.713, 0.327, 18.723], [1.936, 3.983, 18.794], [5.753, 3.982, 18.796], [7.696, 7.621, 20.779], [3.842, 7.603, 20.8], [7.696, 0.336, 20.78], [3.843, 0.344, 20.807], [7.697, 3.975, 20.824], [3.843, 3.977, 20.837], [5.76, 5.809, 20.834], [1.932, 5.809, 20.834], [5.764, 9.423, 20.814], [1.927, 9.423, 20.815], [5.762, 2.145, 20.834], [1.93, 2.146, 20.833], [7.7, 5.802, 22.884], [3.846, 5.797, 22.915], [7.7, 9.424, 22.877], [3.846, 9.421, 22.897], [7.7, 2.148, 22.887], [3.846, 2.153, 22.91], [5.774, 7.61, 23.582], [1.92, 7.61, 23.583], [5.773, 0.338, 23.576], [1.92, 0.338, 23.577], [5.776, 3.974, 23.587], [1.918, 3.974, 23.588], [5.776, 5.789, 25.152], [1.922, 5.789, 25.153], [5.774, 9.426, 25.147], [1.924, 9.426, 25.148], [5.776, 2.155, 25.151], [1.922, 2.155, 25.152], [3.848, 7.604, 25.844], [7.701, 7.607, 25.82], [3.848, 0.348, 25.843], [7.701, 0.344, 25.821], [3.848, 3.968, 25.85], [7.702, 3.967, 25.827], [5.784, 7.605, 27.892], [1.909, 7.604, 27.891], [5.782, 0.357, 27.902], [1.911, 0.357, 27.901], [5.782, 3.962, 27.907], [1.911, 3.962, 27.907], [3.851, 5.784, 27.932], [-0.003, 5.787, 27.908], [3.851, 9.43, 27.913], [-0.003, 9.43, 27.902], [3.851, 2.161, 27.951], [-0.003, 2.149, 27.93]]}, "structure_relaxed_in_r2scan": {"lattice_angstrom": [[7.707, 0.0, 0.0], [0.0, 10.9, 0.0], [1.907, 2.092, 47.162]], "species": ["Hf", "Hf", "Hf", "Hf", "Hf", "Hf", "Si", "Si", "Si", "Si", "Si", "Si", "Si", "Si", "Si", "Si", "Si", "Si", "Hf", "Hf", "Hf", "Hf", "Hf", "Hf", "P", "Hf", "Ga", "Ga", "Ga", "P", "P", "P", "P", "Ga", "P", "P", "P", "Ga", "Ga", "P", "Ga", "Ga", "Ga", "Ga", "Ga", "Ga", "P", "P", "P", "P", "Ga", "P", "Ga", "P", "Ga", "P", "Ga", "P", "Ga", "P", "Ga", "P", "Ga", "P", "Ga", "P", "Ga", "P", "Ga", "P", "Ga", "P", "Ga", "P", "Ga", "P", "Ga", "P", "Ga", "P", "Ga", "P", "Ga", "P", "Ga", "P", "Ga", "P", "Ga", "P", "Ga", "P", "Ga", "P", "Ga", "P", "Ga", "P", "Ga", "P", "Ga", "P", "Ga", "P", "Ga", "P", "P", "P", "P", "P", "Ga", "Ga", "Ga", "Ga", "Ga", "Ga", "Ga", "Ga", "P", "P", "P", "P", "P", "P", "Ga", "Ga", "P", "Ga", "Ga", "P", "Ga", "Ga", "Ga", "P", "P", "Ga", "P", "P", "P", "Hf", "Hf", "Hf", "Hf", "Si", "Hf", "Hf", "Si", "Si", "Si", "Si", "Si", "Si", "Si", "Si", "Si", "Si", "Si", "Hf", "Hf", "Hf", "Hf", "Hf", "Hf", "Si", "Si", "Si", "Si", "Si", "Si", "Si", "Si", "Si", "Si", "Si", "Si", "Hf", "Hf", "Hf", "Hf", "Hf", "Hf", "Si", "Si", "Si", "Si", "Si", "Si", "Si", "Si", "Si", "Si", "Si", "Si", "Hf", "Hf", "Hf", "Hf", "Hf", "Hf", "Si", "Si", "Si", "Si", "Si", "Si", "Si", "Si", "Si", "Si", "Si", "Si"], "cartesian_positions_angstrom": [[7.726, 7.345, -17.084], [3.858, 7.345, -17.084], [7.675, 3.685, -17.043], [3.909, 3.686, -17.043], [7.685, 10.968, -17.006], [3.899, 10.968, -17.006], [1.938, 5.476, -16.432], [1.939, 9.235, -16.369], [1.938, 1.872, -16.292], [5.792, 5.6, -16.225], [5.792, 1.853, -16.16], [5.792, 9.108, -16.057], [1.938, 7.359, -15.07], [1.938, 3.703, -14.812], [5.792, 3.733, -14.694], [1.938, 10.988, -14.666], [5.791, 10.998, -14.428], [5.792, 7.3, -14.219], [3.803, 5.519, -14.14], [0.073, 5.519, -14.14], [0.073, 9.14, -14.066], [3.803, 9.139, -14.064], [3.841, 1.957, -14.034], [0.034, 1.957, -14.035], [1.938, 6.922, -12.893], [1.935, 11.074, -12.054], [5.79, 2.615, -11.843], [1.935, 2.924, -11.856], [5.788, 8.168, -11.832], [7.65, 4.226, -11.818], [3.93, 4.225, -11.819], [7.742, 9.537, -11.384], [3.834, 9.538, -11.383], [1.935, 8.211, -10.982], [5.787, 6.832, -9.816], [1.933, 1.464, -9.703], [5.787, 1.485, -9.683], [3.912, 5.375, -9.736], [7.662, 5.376, -9.736], [1.933, 6.627, -9.372], [7.664, 11.019, -9.528], [3.91, 11.02, -9.527], [5.785, 8.166, -7.813], [5.785, 2.716, -7.686], [1.931, 2.783, -7.695], [1.931, 8.164, -7.603], [3.889, 4.09, -7.733], [7.681, 4.09, -7.734], [7.714, 9.54, -7.7], [3.856, 9.541, -7.7], [-0.002, 0.0, -5.768], [5.783, 6.832, -5.831], [-0.012, 5.448, -5.79], [5.783, 1.355, -5.774], [3.86, 0.0, -5.768], [1.929, 6.792, -5.724], [3.87, 5.448, -5.791], [1.929, 1.366, -5.801], [1.927, 2.725, -3.854], [0.0, 9.538, -3.854], [1.927, 8.175, -3.854], [0.0, 4.088, -3.854], [5.781, 2.725, -3.854], [3.854, 9.538, -3.854], [5.781, 8.175, -3.854], [3.854, 4.088, -3.854], [3.854, 5.45, -1.927], [1.927, 1.362, -1.927], [3.854, 0.0, -1.927], [1.927, 6.812, -1.927], [0.0, 5.45, -1.927], [5.781, 1.362, -1.927], [0.0, 0.0, -1.927], [5.781, 6.812, -1.927], [5.781, 8.175, 0.0], [3.854, 4.088, 0.0], [5.781, 2.725, 0.0], [3.854, 9.538, 0.0], [1.927, 8.175, 0.0], [0.0, 4.088, 0.0], [1.927, 2.725, 0.0], [0.0, 9.538, 0.0], [0.0, 0.0, 1.927], [5.781, 6.812, 1.927], [0.0, 5.45, 1.927], [5.781, 1.362, 1.927], [3.854, 0.0, 1.927], [1.927, 6.812, 1.927], [3.854, 5.45, 1.927], [1.927, 1.362, 1.927], [1.927, 2.725, 3.854], [0.0, 9.538, 3.854], [1.927, 8.175, 3.854], [0.0, 4.088, 3.854], [5.781, 2.725, 3.854], [3.854, 9.538, 3.854], [5.781, 8.175, 3.854], [3.854, 4.088, 3.854], [3.851, 5.453, 5.789], [1.925, 1.353, 5.772], [3.852, -0.0, 5.767], [1.927, 6.818, 5.774], [-0.002, 5.462, 5.766], [5.778, 1.353, 5.773], [-0.002, -0.004, 5.774], [5.776, 6.818, 5.774], [-0.004, 4.059, 7.646], [3.85, 9.559, 7.693], [7.704, 9.55, 7.7], [3.849, 4.07, 7.704], [1.926, 2.72, 7.697], [5.772, 2.72, 7.697], [1.93, 8.183, 7.701], [5.77, 8.183, 7.7], [7.702, 5.387, 9.564], [3.848, 10.969, 9.595], [7.702, 10.968, 9.598], [3.848, 5.372, 9.672], [1.926, 6.731, 9.572], [5.77, 6.731, 9.571], [5.775, 1.433, 9.665], [1.921, 1.433, 9.665], [3.847, 9.503, 11.403], [7.701, 9.504, 11.406], [1.919, 8.194, 11.377], [5.774, 8.194, 11.377], [7.7, 4.173, 11.579], [5.773, 2.711, 11.704], [1.921, 2.711, 11.704], [3.847, 4.15, 11.732], [7.7, 5.903, 13.27], [3.846, 10.576, 13.497], [7.7, 10.581, 13.502], [1.923, 1.132, 13.535], [5.768, 1.132, 13.535], [3.846, 5.734, 13.567], [1.944, 7.304, 13.61], [5.748, 7.304, 13.609], [7.699, 3.852, 14.636], [1.936, 9.35, 15.599], [5.756, 9.35, 15.599], [5.879, 5.743, 15.814], [1.812, 5.743, 15.814], [3.845, 4.019, 15.574], [5.839, 2.234, 15.909], [1.852, 2.234, 15.909], [3.846, 0.352, 16.378], [3.846, 7.578, 16.386], [7.699, 0.3, 16.357], [7.699, 7.62, 16.434], [7.699, 3.994, 16.854], [3.845, 5.632, 17.791], [3.845, 2.291, 17.864], [3.846, 9.434, 17.886], [7.699, 9.452, 17.988], [7.699, 2.069, 18.13], [7.699, 5.876, 18.178], [1.973, 7.618, 18.726], [5.717, 7.618, 18.726], [1.96, 0.336, 18.76], [5.73, 0.336, 18.76], [1.902, 3.98, 18.835], [5.788, 3.98, 18.835], [7.699, 7.62, 20.82], [3.845, 7.61, 20.826], [7.699, 0.344, 20.822], [3.845, 0.353, 20.826], [7.699, 3.976, 20.851], [3.845, 3.976, 20.856], [5.751, 5.818, 20.857], [1.939, 5.818, 20.856], [5.77, 9.432, 20.826], [1.921, 9.432, 20.826], [5.761, 2.14, 20.87], [1.93, 2.141, 20.87], [7.699, 5.811, 22.934], [3.845, 5.809, 22.958], [7.699, 9.43, 22.928], [3.845, 9.428, 22.937], [7.699, 2.155, 22.943], [3.845, 2.155, 22.959], [5.775, 7.617, 23.652], [1.916, 7.617, 23.652], [5.774, 0.342, 23.647], [1.917, 0.342, 23.647], [5.773, 3.982, 23.646], [1.918, 3.982, 23.647], [5.773, 5.794, 25.23], [1.918, 5.794, 25.23], [5.77, 9.43, 25.237], [1.92, 9.43, 25.237], [5.771, 2.163, 25.229], [1.92, 2.163, 25.229], [3.845, 7.603, 25.939], [7.699, 7.608, 25.928], [3.845, 0.351, 25.947], [7.699, 0.355, 25.931], [3.845, 3.977, 25.95], [7.699, 3.976, 25.94], [5.78, 7.596, 28.026], [1.91, 7.596, 28.026], [5.78, 0.361, 28.036], [1.91, 0.361, 28.036], [5.776, 3.972, 28.048], [1.915, 3.972, 28.048], [3.846, 5.791, 28.051], [-0.008, 5.794, 28.044], [3.846, 9.427, 28.038], [-0.008, 9.437, 28.043], [3.846, 2.163, 28.064], [-0.008, 2.161, 28.065]]}}, {"contact_face": "(010)", "contact_strains_percent": [5.8, -0.6], "area_angstrom2": 84.0, "formula": "Ga54Hf36P56Si58", "electron_barrier_eV": 1.1, "hole_barrier_eV": 1.13, "interface_energy_J_per_m2": 0.7, "k_mesh": [4, 4, 1], "largest_force_eV_per_angstrom": 0.101, "relaxation_settled": true, "thickest_mixed_layer_angstrom": 0.2, "contact_atoms": 94, "contact_atoms_over_3.6_angstrom_from_the_semiconductors": 67, "structure_from_the_learned_potential": {"lattice_angstrom": [[7.707, 0.0, 0.0], [0.0, 10.9, 0.0], [1.914, 3.034, 45.324]], "species": ["Hf", "Hf", "Hf", "Hf", "Hf", "Hf", "Si", "Si", "Si", "Si", "Si", "Si", "Si", "Si", "Si", "Si", "Si", "Si", "Hf", "Hf", "Hf", "Hf", "Hf", "Hf", "P", "P", "P", "P", "P", "P", "Ga", "Ga", "Ga", "Ga", "Ga", "Ga", "P", "P", "P", "P", "Ga", "Ga", "P", "P", "P", "P", "Ga", "Ga", "Ga", "Ga", "Ga", "Ga", "Ga", "Ga", "P", "P", "P", "P", "Ga", "P", "Ga", "P", "Ga", "P", "Ga", "P", "Ga", "P", "Ga", "P", "Ga", "P", "Ga", "P", "Ga", "P", "Ga", "P", "Ga", "P", "Ga", "P", "Ga", "P", "Ga", "P", "Ga", "P", "Ga", "P", "Ga", "P", "Ga", "P", "Ga", "P", "Ga", "P", "Ga", "P", "Ga", "P", "Ga", "P", "Ga", "P", "Ga", "P", "Ga", "P", "Ga", "P", "Ga", "P", "P", "P", "P", "P", "Ga", "Ga", "Ga", "Ga", "Ga", "Ga", "Ga", "P", "Ga", "P", "P", "P", "Ga", "P", "P", "Hf", "Hf", "Hf", "Hf", "Hf", "Hf", "Ga", "Si", "Si", "Si", "Si", "Si", "Si", "Si", "Si", "Si", "Si", "Hf", "Hf", "Hf", "Hf", "Hf", "Hf", "Si", "Si", "Si", "Si", "Si", "Si", "Si", "Si", "Si", "Si", "Si", "Si", "Hf", "Hf", "Hf", "Hf", "Hf", "Hf", "Si", "Si", "Si", "Si", "Si", "Si", "Si", "Si", "Si", "Si", "Si", "Si", "Hf", "Hf", "Hf", "Hf", "Hf", "Hf", "Si", "Si", "Si", "Si", "Si", "Si", "Si", "Si", "Si", "Si", "Si", "Si"], "cartesian_positions_angstrom": [[7.72, 0.472, -18.878], [3.866, 0.472, -18.878], [7.722, 7.593, -18.868], [3.868, 7.593, -18.868], [7.72, 4.032, -18.78], [3.867, 4.032, -18.78], [1.94, 9.488, -18.3], [5.794, 9.488, -18.3], [5.794, 2.246, -17.955], [1.94, 2.247, -17.955], [5.795, 5.81, -17.943], [1.941, 5.81, -17.943], [7.722, 9.498, -16.983], [3.868, 9.498, -16.983], [3.868, 2.201, -16.482], [7.722, 2.201, -16.482], [3.871, 5.802, -16.443], [7.725, 5.802, -16.443], [5.793, 0.305, -15.961], [1.939, 0.305, -15.961], [1.944, 7.754, -15.947], [5.798, 7.754, -15.947], [1.945, 3.955, -15.683], [5.799, 3.955, -15.683], [3.873, 9.368, -14.792], [7.727, 9.368, -14.792], [5.799, 1.804, -13.682], [1.946, 1.804, -13.682], [1.941, 6.618, -13.588], [5.794, 6.618, -13.588], [3.869, 5.173, -13.589], [7.722, 5.174, -13.589], [7.725, 0.413, -13.308], [3.871, 0.413, -13.308], [5.793, 8.152, -11.701], [1.94, 8.152, -11.701], [7.72, 9.597, -11.619], [3.867, 9.597, -11.619], [3.865, 4.088, -11.484], [7.719, 4.088, -11.484], [5.792, 2.78, -11.434], [1.938, 2.78, -11.434], [5.79, 6.876, -9.679], [1.936, 6.876, -9.679], [1.936, 1.307, -9.615], [5.79, 1.307, -9.615], [3.864, 5.507, -9.62], [7.717, 5.507, -9.62], [3.863, 10.85, -9.599], [7.716, 10.85, -9.599], [5.787, 8.173, -7.704], [5.787, 2.736, -7.712], [1.934, 2.736, -7.712], [1.933, 8.172, -7.704], [3.86, 4.104, -7.716], [7.714, 4.104, -7.716], [3.86, 9.522, -7.675], [7.714, 9.522, -7.675], [0.004, 0.012, -5.769], [5.784, 6.806, -5.783], [0.004, 5.447, -5.775], [5.784, 1.371, -5.787], [3.858, 0.012, -5.769], [1.93, 6.806, -5.783], [3.857, 5.448, -5.775], [1.93, 1.371, -5.787], [1.927, 2.725, -3.854], [0.0, 9.538, -3.854], [1.927, 8.175, -3.854], [0.0, 4.088, -3.854], [5.781, 2.725, -3.854], [3.854, 9.538, -3.854], [5.781, 8.175, -3.854], [3.854, 4.088, -3.854], [3.854, 5.45, -1.927], [1.927, 1.362, -1.927], [3.854, 0.0, -1.927], [1.927, 6.812, -1.927], [0.0, 5.45, -1.927], [5.781, 1.362, -1.927], [0.0, 0.0, -1.927], [5.781, 6.812, -1.927], [5.781, 8.175, 0.0], [3.854, 4.088, 0.0], [5.781, 2.725, 0.0], [3.854, 9.538, 0.0], [1.927, 8.175, 0.0], [0.0, 4.088, 0.0], [1.927, 2.725, 0.0], [0.0, 9.538, 0.0], [0.0, 0.0, 1.927], [5.781, 6.812, 1.927], [0.0, 5.45, 1.927], [5.781, 1.362, 1.927], [3.854, 0.0, 1.927], [1.927, 6.812, 1.927], [3.854, 5.45, 1.927], [1.927, 1.362, 1.927], [1.927, 2.725, 3.854], [0.0, 9.538, 3.854], [1.927, 8.175, 3.854], [0.0, 4.088, 3.854], [5.781, 2.725, 3.854], [3.854, 9.538, 3.854], [5.781, 8.175, 3.854], [3.854, 4.088, 3.854], [3.851, 5.43, 5.804], [1.921, 1.35, 5.794], [3.851, 0.019, 5.744], [1.936, 6.83, 5.808], [-0.003, 5.472, 5.726], [5.78, 1.35, 5.794], [-0.004, 0.0, 5.767], [5.765, 6.831, 5.809], [-0.006, 4.016, 7.575], [7.7, 9.59, 7.718], [3.847, 9.676, 7.723], [3.848, 3.972, 7.744], [1.957, 8.267, 7.701], [5.737, 8.266, 7.705], [1.905, 2.648, 7.768], [5.792, 2.647, 7.768], [-0.006, 5.677, 9.198], [3.847, 5.416, 9.589], [-0.007, 10.89, 9.682], [1.984, 6.868, 9.586], [3.847, 11.04, 9.706], [5.71, 6.866, 9.589], [5.799, 1.496, 9.957], [1.894, 1.496, 9.956], [3.848, 8.789, 10.811], [-0.006, 4.181, 10.928], [7.699, 9.083, 11.419], [5.769, 3.185, 12.199], [1.927, 3.184, 12.2], [5.86, 7.329, 12.189], [1.836, 7.331, 12.188], [1.902, 10.653, 12.242], [5.788, 10.649, 12.242], [3.848, 5.24, 12.371], [7.7, 5.307, 12.885], [3.846, 1.493, 13.01], [7.699, 1.496, 13.047], [3.845, 8.918, 13.189], [5.693, 5.253, 14.18], [1.997, 5.255, 14.179], [1.816, 8.908, 14.414], [5.874, 8.907, 14.415], [1.932, 1.586, 14.484], [5.76, 1.588, 14.485], [7.7, 3.458, 15.136], [3.843, 3.436, 15.147], [7.699, 7.032, 15.166], [3.846, 7.089, 15.186], [7.699, 10.718, 15.248], [3.846, 10.676, 15.263], [5.776, 10.699, 17.275], [5.776, 7.066, 17.223], [5.766, 3.441, 17.212], [1.91, 10.699, 17.274], [1.909, 7.066, 17.223], [1.918, 3.441, 17.213], [3.848, 1.633, 17.287], [3.847, 8.866, 17.309], [3.848, 5.255, 17.249], [-0.006, 1.641, 17.283], [-0.006, 8.864, 17.287], [-0.007, 5.251, 17.249], [5.775, 1.63, 19.344], [5.783, 8.874, 19.354], [5.772, 5.246, 19.329], [1.921, 1.63, 19.344], [1.913, 8.875, 19.354], [1.923, 5.246, 19.329], [3.848, 10.699, 20.082], [3.848, 7.061, 20.075], [3.848, 3.44, 20.083], [7.702, 10.705, 20.085], [7.702, 7.053, 20.078], [7.702, 3.443, 20.083], [5.778, 10.698, 21.577], [5.778, 7.063, 21.574], [5.778, 3.443, 21.578], [1.925, 10.698, 21.577], [1.925, 7.063, 21.574], [1.924, 3.443, 21.578], [3.852, 8.875, 22.324], [3.852, 5.26, 22.325], [3.852, 1.619, 22.331], [-0.002, 8.874, 22.324], [-0.002, 5.26, 22.325], [-0.002, 1.62, 22.332], [5.777, 8.849, 24.386], [5.777, 5.292, 24.384], [5.776, 1.616, 24.37], [1.923, 8.849, 24.386], [1.923, 5.292, 24.384], [1.923, 1.616, 24.37], [3.854, 10.687, 24.417], [3.853, 7.069, 24.439], [3.854, 3.449, 24.411], [0.0, 10.687, 24.417], [-0.001, 7.069, 24.439], [-0.0, 3.449, 24.411]]}, "structure_relaxed_in_r2scan": {"lattice_angstrom": [[7.707, 0.0, 0.0], [0.0, 10.9, 0.0], [1.909, 3.038, 45.382]], "species": ["Hf", "Hf", "Hf", "Hf", "Hf", "Hf", "Si", "Si", "Si", "Si", "Si", "Si", "Si", "Si", "Si", "Si", "Si", "Si", "Hf", "Hf", "Hf", "Hf", "Hf", "Hf", "P", "P", "P", "P", "P", "P", "Ga", "Ga", "Ga", "Ga", "Ga", "Ga", "P", "P", "P", "P", "Ga", "Ga", "P", "P", "P", "P", "Ga", "Ga", "Ga", "Ga", "Ga", "Ga", "Ga", "Ga", "P", "P", "P", "P", "Ga", "P", "Ga", "P", "Ga", "P", "Ga", "P", "Ga", "P", "Ga", "P", "Ga", "P", "Ga", "P", "Ga", "P", "Ga", "P", "Ga", "P", "Ga", "P", "Ga", "P", "Ga", "P", "Ga", "P", "Ga", "P", "Ga", "P", "Ga", "P", "Ga", "P", "Ga", "P", "Ga", "P", "Ga", "P", "Ga", "P", "Ga", "P", "Ga", "P", "Ga", "P", "Ga", "P", "Ga", "P", "P", "P", "P", "P", "Ga", "Ga", "Ga", "Ga", "Ga", "Ga", "Ga", "P", "Ga", "P", "P", "P", "Ga", "P", "P", "Hf", "Hf", "Hf", "Hf", "Hf", "Hf", "Ga", "Si", "Si", "Si", "Si", "Si", "Si", "Si", "Si", "Si", "Si", "Hf", "Hf", "Hf", "Hf", "Hf", "Hf", "Si", "Si", "Si", "Si", "Si", "Si", "Si", "Si", "Si", "Si", "Si", "Si", "Hf", "Hf", "Hf", "Hf", "Hf", "Hf", "Si", "Si", "Si", "Si", "Si", "Si", "Si", "Si", "Si", "Si", "Si", "Si", "Hf", "Hf", "Hf", "Hf", "Hf", "Hf", "Si", "Si", "Si", "Si", "Si", "Si", "Si", "Si", "Si", "Si", "Si", "Si"], "cartesian_positions_angstrom": [[7.72, 0.444, -18.915], [3.866, 0.444, -18.915], [7.721, 7.633, -18.91], [3.866, 7.633, -18.91], [7.718, 4.03, -18.8], [3.868, 4.03, -18.8], [1.94, 9.481, -18.339], [5.793, 9.48, -18.337], [5.793, 2.225, -17.974], [1.939, 2.226, -17.976], [5.794, 5.83, -17.994], [1.94, 5.83, -17.996], [7.721, 9.496, -17.001], [3.865, 9.496, -17.001], [3.866, 2.178, -16.48], [7.72, 2.178, -16.48], [3.867, 5.786, -16.465], [7.721, 5.786, -16.465], [5.792, 0.278, -16.02], [1.938, 0.279, -16.02], [1.941, 7.765, -15.976], [5.794, 7.765, -15.975], [1.94, 3.931, -15.709], [5.794, 3.93, -15.708], [3.868, 9.342, -14.798], [7.721, 9.342, -14.798], [5.793, 1.788, -13.673], [1.939, 1.789, -13.673], [1.938, 6.63, -13.582], [5.792, 6.631, -13.582], [3.865, 5.188, -13.583], [7.719, 5.188, -13.583], [7.72, 0.393, -13.335], [3.865, 0.393, -13.335], [5.79, 8.175, -11.715], [1.936, 8.175, -11.715], [7.717, 9.624, -11.606], [3.863, 9.624, -11.606], [3.863, 4.076, -11.481], [7.716, 4.076, -11.482], [5.79, 2.763, -11.439], [1.936, 2.763, -11.44], [5.787, 6.881, -9.688], [1.934, 6.88, -9.688], [1.934, 1.314, -9.601], [5.788, 1.314, -9.601], [3.861, 5.51, -9.632], [7.714, 5.51, -9.632], [3.86, 10.855, -9.594], [7.714, 10.855, -9.594], [5.785, 8.17, -7.712], [5.786, 2.744, -7.714], [1.932, 2.744, -7.714], [1.932, 8.17, -7.712], [3.859, 4.114, -7.714], [7.712, 4.114, -7.715], [3.858, 9.521, -7.671], [7.712, 9.521, -7.671], [0.003, 0.01, -5.772], [5.784, 6.808, -5.781], [0.003, 5.449, -5.776], [5.783, 1.374, -5.784], [3.857, 0.01, -5.772], [1.929, 6.808, -5.781], [3.856, 5.45, -5.776], [1.93, 1.374, -5.784], [1.927, 2.725, -3.854], [0.0, 9.538, -3.854], [1.927, 8.175, -3.854], [0.0, 4.088, -3.854], [5.781, 2.725, -3.854], [3.854, 9.538, -3.854], [5.781, 8.175, -3.854], [3.854, 4.088, -3.854], [3.854, 5.45, -1.927], [1.927, 1.362, -1.927], [3.854, 0.0, -1.927], [1.927, 6.812, -1.927], [0.0, 5.45, -1.927], [5.781, 1.362, -1.927], [0.0, 0.0, -1.927], [5.781, 6.812, -1.927], [5.781, 8.175, 0.0], [3.854, 4.088, 0.0], [5.781, 2.725, 0.0], [3.854, 9.538, 0.0], [1.927, 8.175, 0.0], [0.0, 4.088, 0.0], [1.927, 2.725, 0.0], [0.0, 9.538, 0.0], [0.0, 0.0, 1.927], [5.781, 6.812, 1.927], [0.0, 5.45, 1.927], [5.781, 1.362, 1.927], [3.854, 0.0, 1.927], [1.927, 6.812, 1.927], [3.854, 5.45, 1.927], [1.927, 1.362, 1.927], [1.927, 2.725, 3.854], [0.0, 9.538, 3.854], [1.927, 8.175, 3.854], [0.0, 4.088, 3.854], [5.781, 2.725, 3.854], [3.854, 9.538, 3.854], [5.781, 8.175, 3.854], [3.854, 4.088, 3.854], [3.852, 5.425, 5.813], [1.923, 1.35, 5.787], [3.852, 0.019, 5.748], [1.938, 6.829, 5.804], [-0.002, 5.471, 5.728], [5.78, 1.35, 5.787], [-0.002, 0.0, 5.77], [5.766, 6.829, 5.804], [-0.003, 3.991, 7.549], [7.704, 9.581, 7.713], [3.85, 9.671, 7.721], [3.85, 3.978, 7.73], [1.964, 8.253, 7.716], [5.737, 8.253, 7.716], [1.914, 2.648, 7.768], [5.788, 2.648, 7.768], [-0.005, 5.655, 9.156], [3.85, 5.413, 9.588], [-0.004, 10.878, 9.683], [1.955, 6.84, 9.58], [3.849, 11.029, 9.71], [5.744, 6.841, 9.58], [5.804, 1.496, 9.946], [1.894, 1.496, 9.946], [3.848, 8.844, 10.856], [-0.005, 4.195, 10.911], [7.702, 9.121, 11.419], [5.814, 3.166, 12.198], [1.883, 3.166, 12.197], [5.818, 7.348, 12.179], [1.88, 7.349, 12.179], [1.937, 10.655, 12.232], [5.76, 10.655, 12.231], [3.849, 5.228, 12.344], [7.702, 5.342, 12.874], [3.848, 1.531, 13.03], [7.702, 1.475, 13.063], [3.849, 8.92, 13.232], [5.692, 5.269, 14.176], [2.005, 5.268, 14.176], [1.781, 8.922, 14.386], [5.916, 8.922, 14.387], [1.933, 1.604, 14.508], [5.764, 1.602, 14.508], [7.701, 3.476, 15.114], [3.85, 3.447, 15.149], [7.702, 7.036, 15.194], [3.848, 7.089, 15.204], [7.703, 10.751, 15.282], [3.848, 10.707, 15.267], [5.773, 10.703, 17.291], [5.775, 7.076, 17.242], [5.78, 3.451, 17.226], [1.923, 10.703, 17.292], [1.922, 7.076, 17.242], [1.917, 3.452, 17.225], [3.849, 1.646, 17.295], [3.849, 8.866, 17.309], [3.849, 5.255, 17.272], [-0.004, 1.637, 17.295], [-0.004, 8.871, 17.3], [-0.005, 5.268, 17.258], [5.775, 1.637, 19.362], [5.775, 8.88, 19.366], [5.782, 5.252, 19.345], [1.923, 1.638, 19.362], [1.923, 8.88, 19.366], [1.916, 5.251, 19.345], [3.849, 10.705, 20.089], [3.849, 7.059, 20.081], [3.85, 3.454, 20.093], [7.703, 10.702, 20.091], [7.703, 7.068, 20.085], [7.703, 3.448, 20.1], [5.775, 10.7, 21.603], [5.776, 7.066, 21.601], [5.774, 3.449, 21.609], [1.923, 10.7, 21.603], [1.922, 7.066, 21.601], [1.924, 3.449, 21.609], [3.849, 8.872, 22.352], [3.849, 5.269, 22.354], [3.849, 1.623, 22.341], [-0.004, 8.875, 22.352], [-0.004, 5.269, 22.353], [-0.004, 1.622, 22.345], [5.775, 8.855, 24.424], [5.777, 5.292, 24.426], [5.776, 1.624, 24.386], [1.923, 8.855, 24.424], [1.922, 5.292, 24.426], [1.922, 1.624, 24.386], [3.85, 10.689, 24.426], [3.849, 7.071, 24.469], [3.849, 3.454, 24.419], [-0.004, 10.688, 24.426], [-0.004, 7.071, 24.469], [-0.004, 3.453, 24.418]]}}, {"contact_face": "(010)", "contact_strains_percent": [5.6, -0.4], "area_angstrom2": 84.0, "formula": "Ga54Hf38P56Si60", "electron_barrier_eV": 1.19, "hole_barrier_eV": 1.04, "interface_energy_J_per_m2": 0.7, "k_mesh": [6, 2, 1], "largest_force_eV_per_angstrom": 0.106, "relaxation_settled": true, "thickest_mixed_layer_angstrom": 0.0, "contact_atoms": 98, "contact_atoms_over_3.6_angstrom_from_the_semiconductors": 74, "structure_from_the_learned_potential": {"lattice_angstrom": [[0.0, 5.45, 0.0], [-15.415, 0.0, 0.0], [-3.227, 1.345, 46.584]], "species": ["Hf", "Hf", "Hf", "Hf", "Hf", "Hf", "Si", "Si", "Si", "Si", "Si", "Si", "Si", "Si", "Si", "Si", "Si", "Si", "Hf", "Hf", "Hf", "Hf", "Hf", "Hf", "Ga", "Hf", "P", "Ga", "P", "P", "Ga", "P", "P", "P", "Ga", "Ga", "P", "P", "Ga", "Ga", "Ga", "Ga", "Ga", "Ga", "P", "P", "P", "P", "Ga", "P", "Ga", "P", "Ga", "P", "Ga", "P", "Ga", "P", "Ga", "P", "Ga", "P", "Ga", "P", "Ga", "P", "Ga", "P", "Ga", "P", "Ga", "P", "Ga", "P", "Ga", "P", "Ga", "P", "Ga", "P", "Ga", "P", "Ga", "P", "Ga", "P", "Ga", "P", "Ga", "P", "Ga", "P", "Ga", "P", "Ga", "P", "Ga", "P", "Ga", "P", "Ga", "P", "Ga", "P", "P", "P", "P", "P", "Ga", "Ga", "Ga", "Ga", "Ga", "Ga", "Ga", "Ga", "P", "P", "P", "P", "P", "Ga", "Ga", "P", "P", "P", "Ga", "Ga", "Ga", "Ga", "P", "Ga", "Hf", "P", "P", "P", "Hf", "Hf", "Hf", "Hf", "Hf", "Hf", "Si", "Si", "Si", "Si", "Si", "Si", "Si", "Si", "Si", "Si", "Si", "Si", "Hf", "Hf", "Hf", "Hf", "Hf", "Hf", "Si", "Si", "Si", "Si", "Si", "Si", "Si", "Si", "Si", "Si", "Si", "Si", "Hf", "Hf", "Hf", "Hf", "Hf", "Hf", "Si", "Si", "Si", "Si", "Si", "Si", "Si", "Si", "Si", "Si", "Si", "Si", "Hf", "Hf", "Hf", "Hf", "Hf", "Hf", "Si", "Si", "Si", "Si", "Si", "Si", "Si", "Si", "Si", "Si", "Si", "Si"], "cartesian_positions_angstrom": [[-9.622, 1.823, -16.701], [-14.767, 1.825, -16.693], [-12.206, 4.579, -16.692], [-1.926, 4.519, -16.69], [-4.493, 1.782, -16.693], [-7.049, 4.5, -16.689], [-7.054, 1.736, -15.968], [-12.204, 1.88, -15.964], [-9.623, 4.544, -15.952], [-1.937, 1.787, -15.936], [-14.756, 4.544, -15.884], [-4.492, 4.519, -15.86], [-5.763, 3.005, -14.458], [-13.503, 0.603, -14.427], [-10.92, 3.212, -14.439], [-0.645, 3.164, -14.437], [-8.335, 0.423, -14.391], [-3.222, 0.43, -14.338], [-10.922, 0.487, -13.838], [-0.645, 0.437, -13.808], [-8.316, 3.132, -13.808], [-3.236, 3.117, -13.77], [-13.481, 3.315, -13.635], [-5.793, 5.675, -13.618], [-10.39, 2.291, -11.775], [-13.485, 0.566, -11.773], [-4.157, 4.377, -11.801], [-1.126, 2.255, -11.759], [-7.422, 4.333, -11.791], [-11.545, 4.391, -11.747], [-5.769, 2.568, -11.708], [0.022, 4.352, -11.728], [-9.662, 1.378, -9.666], [-1.876, 1.368, -9.657], [-3.849, 5.478, -9.721], [-7.701, 5.473, -9.727], [-5.775, 1.391, -9.635], [-13.481, 1.44, -9.479], [-11.551, 5.444, -9.524], [-15.401, 5.43, -9.519], [-1.948, 2.702, -7.721], [-9.6, 2.704, -7.725], [-5.778, 2.753, -7.729], [-13.479, 2.767, -7.568], [-3.84, 4.106, -7.768], [-7.711, 4.11, -7.765], [-11.536, 4.053, -7.663], [-0.011, 4.048, -7.656], [-11.531, 0.006, -5.766], [-13.484, 1.329, -5.736], [-7.695, -0.006, -5.801], [-9.614, 1.366, -5.782], [-3.86, -0.008, -5.802], [-5.777, 1.375, -5.797], [-0.021, 0.008, -5.764], [-1.941, 1.364, -5.781], [-9.634, 2.725, -3.854], [-11.561, 4.088, -3.854], [-5.781, 2.725, -3.854], [-7.708, 4.088, -3.854], [-1.927, 2.725, -3.854], [-3.854, 4.088, -3.854], [-13.488, 2.725, -3.854], [0.0, 4.088, -3.854], [-7.708, 0.0, -1.927], [-9.634, 1.362, -1.927], [-3.854, 0.0, -1.927], [-5.781, 1.362, -1.927], [0.0, 0.0, -1.927], [-1.927, 1.362, -1.927], [-11.561, 0.0, -1.927], [-13.488, 1.362, -1.927], [-5.781, 2.725, 0.0], [-7.708, 4.088, 0.0], [-1.927, 2.725, 0.0], [-3.854, 4.088, 0.0], [-13.488, 2.725, 0.0], [0.0, 4.088, 0.0], [-9.634, 2.725, 0.0], [-11.561, 4.088, 0.0], [-3.854, 0.0, 1.927], [-5.781, 1.362, 1.927], [0.0, 0.0, 1.927], [-1.927, 1.362, 1.927], [-11.561, 0.0, 1.927], [-13.488, 1.362, 1.927], [-7.708, 0.0, 1.927], [-9.634, 1.362, 1.927], [-1.927, 2.725, 3.854], [-3.854, 4.088, 3.854], [-13.488, 2.725, 3.854], [0.0, 4.088, 3.854], [-9.634, 2.725, 3.854], [-11.561, 4.088, 3.854], [-5.781, 2.725, 3.854], [-7.708, 4.088, 3.854], [-0.002, 0.008, 5.755], [-1.94, 1.352, 5.77], [-11.548, 0.001, 5.779], [-13.482, 1.353, 5.771], [-7.711, -0.006, 5.788], [-9.629, 1.368, 5.798], [-3.874, 0.001, 5.778], [-5.793, 1.368, 5.798], [-15.42, 4.053, 7.642], [-3.877, 4.084, 7.703], [-11.551, 4.085, 7.705], [-7.714, 4.096, 7.731], [-1.955, 2.727, 7.679], [-13.47, 2.724, 7.683], [-5.797, 2.717, 7.745], [-9.632, 2.719, 7.744], [-0.007, 5.48, 9.485], [-3.886, 5.42, 9.645], [-11.546, 5.42, 9.65], [-7.72, 5.474, 9.661], [-1.952, 1.317, 9.573], [-13.48, 1.32, 9.582], [-5.78, 1.372, 9.7], [-9.655, 1.376, 9.698], [-0.011, 4.156, 11.401], [-1.929, 2.694, 11.441], [-13.498, 2.707, 11.446], [-7.721, 4.107, 11.561], [-3.821, 4.078, 11.578], [-11.61, 4.091, 11.59], [-5.795, 2.741, 11.653], [-9.646, 2.738, 11.658], [-7.716, 5.276, 13.634], [-3.068, 4.96, 13.677], [-1.924, 1.608, 13.651], [-12.346, 4.999, 13.695], [-0.018, 3.278, 13.697], [-13.496, 1.651, 13.669], [-9.364, 1.6, 13.722], [-6.105, 1.639, 13.73], [-7.738, 2.94, 15.552], [-0.01, 0.575, 15.559], [-5.186, 0.372, 15.696], [-10.26, 0.387, 15.731], [-2.588, 3.147, 15.732], [-12.867, 3.195, 15.762], [-5.164, 3.137, 16.263], [-10.282, 3.131, 16.318], [-0.031, 3.31, 16.353], [-2.592, 0.423, 16.357], [-12.863, 0.47, 16.364], [-7.711, 0.267, 16.386], [-6.436, 1.779, 17.79], [-1.288, 1.804, 17.81], [-3.883, 4.499, 17.863], [-11.569, 1.804, 17.882], [-14.15, 4.59, 17.89], [-9.003, 4.449, 17.9], [-8.995, 1.76, 18.616], [-14.153, 1.838, 18.62], [-3.872, 1.78, 18.617], [-1.299, 4.536, 18.621], [-6.441, 4.491, 18.622], [-11.57, 4.532, 18.63], [-7.718, 3.129, 20.69], [-5.151, 0.42, 20.686], [-12.857, 3.17, 20.69], [-10.285, 0.416, 20.692], [-2.582, 3.147, 20.683], [-0.011, 0.448, 20.688], [-10.284, 3.143, 20.694], [-7.712, 0.414, 20.7], [-0.015, 3.179, 20.705], [-12.858, 0.456, 20.696], [-5.148, 3.147, 20.699], [-2.58, 0.44, 20.697], [-9.0, 4.503, 22.77], [-6.432, 1.78, 22.774], [-14.14, 4.533, 22.771], [-11.571, 1.794, 22.772], [-3.863, 4.515, 22.768], [-1.295, 1.801, 22.773], [-9.002, 1.78, 23.496], [-6.431, 4.505, 23.496], [-14.142, 1.804, 23.495], [-11.571, 4.516, 23.493], [-3.864, 1.79, 23.496], [-1.296, 4.525, 23.494], [-7.717, 3.144, 25.023], [-5.149, 0.425, 25.022], [-12.856, 3.162, 25.024], [-10.287, 0.422, 25.023], [-2.581, 3.162, 25.021], [-0.012, 0.444, 25.021], [-7.718, 0.417, 25.738], [-5.148, 3.151, 25.745], [-12.857, 0.437, 25.74], [-10.286, 3.145, 25.742], [-2.581, 0.437, 25.74], [-0.011, 3.172, 25.742], [-6.432, 1.777, 27.812], [-3.864, 4.52, 27.815], [-11.567, 1.776, 27.817], [-8.995, 4.495, 27.811], [-1.298, 1.809, 27.806], [-14.141, 4.537, 27.815], [-9.0, 1.772, 27.821], [-6.432, 4.512, 27.825], [-14.138, 1.816, 27.822], [-11.567, 4.51, 27.819], [-3.863, 1.788, 27.828], [-1.292, 4.54, 27.824]]}, "structure_relaxed_in_r2scan": {"lattice_angstrom": [[0.0, 5.45, 0.0], [-15.415, 0.0, 0.0], [-3.23, 1.333, 46.7]], "species": ["Hf", "Hf", "Hf", "Hf", "Hf", "Hf", "Si", "Si", "Si", "Si", "Si", "Si", "Si", "Si", "Si", "Si", "Si", "Si", "Hf", "Hf", "Hf", "Hf", "Hf", "Hf", "Ga", "Hf", "P", "Ga", "P", "P", "Ga", "P", "P", "P", "Ga", "Ga", "P", "P", "Ga", "Ga", "Ga", "Ga", "Ga", "Ga", "P", "P", "P", "P", "Ga", "P", "Ga", "P", "Ga", "P", "Ga", "P", "Ga", "P", "Ga", "P", "Ga", "P", "Ga", "P", "Ga", "P", "Ga", "P", "Ga", "P", "Ga", "P", "Ga", "P", "Ga", "P", "Ga", "P", "Ga", "P", "Ga", "P", "Ga", "P", "Ga", "P", "Ga", "P", "Ga", "P", "Ga", "P", "Ga", "P", "Ga", "P", "Ga", "P", "Ga", "P", "Ga", "P", "Ga", "P", "P", "P", "P", "P", "Ga", "Ga", "Ga", "Ga", "Ga", "Ga", "Ga", "Ga", "P", "P", "P", "P", "P", "Ga", "Ga", "P", "P", "P", "Ga", "Ga", "Ga", "Ga", "P", "Ga", "Hf", "P", "P", "P", "Hf", "Hf", "Hf", "Hf", "Hf", "Hf", "Si", "Si", "Si", "Si", "Si", "Si", "Si", "Si", "Si", "Si", "Si", "Si", "Hf", "Hf", "Hf", "Hf", "Hf", "Hf", "Si", "Si", "Si", "Si", "Si", "Si", "Si", "Si", "Si", "Si", "Si", "Si", "Hf", "Hf", "Hf", "Hf", "Hf", "Hf", "Si", "Si", "Si", "Si", "Si", "Si", "Si", "Si", "Si", "Si", "Si", "Si", "Hf", "Hf", "Hf", "Hf", "Hf", "Hf", "Si", "Si", "Si", "Si", "Si", "Si", "Si", "Si", "Si", "Si", "Si", "Si"], "cartesian_positions_angstrom": [[-9.611, 1.832, -16.734], [-14.758, 1.822, -16.746], [-12.205, 4.565, -16.73], [-1.915, 4.556, -16.749], [-4.484, 1.827, -16.743], [-7.051, 4.54, -16.73], [-7.054, 1.778, -15.98], [-12.199, 1.845, -15.983], [-9.623, 4.564, -15.992], [-1.928, 1.812, -15.976], [-14.756, 4.549, -15.927], [-4.483, 4.56, -15.934], [-5.763, 3.038, -14.488], [-13.509, 0.588, -14.459], [-10.922, 3.205, -14.448], [-0.652, 3.161, -14.439], [-8.341, 0.417, -14.378], [-3.203, 0.414, -14.381], [-10.942, 0.482, -13.844], [-0.644, 0.436, -13.812], [-8.31, 3.108, -13.794], [-3.244, 3.116, -13.782], [-13.486, 3.305, -13.645], [-5.789, 5.689, -13.663], [-10.294, 2.358, -11.776], [-13.482, 0.538, -11.799], [-4.203, 4.343, -11.796], [-1.246, 2.336, -11.766], [-7.364, 4.337, -11.798], [-11.566, 4.387, -11.74], [-5.782, 2.464, -11.717], [0.041, 4.353, -11.717], [-9.667, 1.368, -9.672], [-1.894, 1.362, -9.664], [-3.876, 5.457, -9.72], [-7.688, 5.453, -9.724], [-5.782, 1.384, -9.608], [-13.484, 1.472, -9.52], [-11.571, 5.446, -9.534], [-15.396, 5.448, -9.527], [-1.954, 2.704, -7.728], [-9.606, 2.705, -7.731], [-5.782, 2.753, -7.719], [-13.487, 2.767, -7.583], [-3.846, 4.106, -7.758], [-7.716, 4.108, -7.757], [-11.542, 4.057, -7.668], [-0.018, 4.056, -7.664], [-11.534, 0.006, -5.768], [-13.487, 1.334, -5.744], [-7.699, -0.006, -5.801], [-9.618, 1.368, -5.784], [-3.862, -0.006, -5.801], [-5.78, 1.375, -5.79], [-0.025, 0.008, -5.766], [-1.943, 1.367, -5.782], [-9.634, 2.725, -3.854], [-11.561, 4.088, -3.854], [-5.781, 2.725, -3.854], [-7.708, 4.088, -3.854], [-1.927, 2.725, -3.854], [-3.854, 4.088, -3.854], [-13.488, 2.725, -3.854], [0.0, 4.088, -3.854], [-7.708, 0.0, -1.927], [-9.634, 1.362, -1.927], [-3.854, 0.0, -1.927], [-5.781, 1.362, -1.927], [0.0, 0.0, -1.927], [-1.927, 1.362, -1.927], [-11.561, 0.0, -1.927], [-13.488, 1.362, -1.927], [-5.781, 2.725, 0.0], [-7.708, 4.088, 0.0], [-1.927, 2.725, 0.0], [-3.854, 4.088, 0.0], [-13.488, 2.725, 0.0], [0.0, 4.088, 0.0], [-9.634, 2.725, 0.0], [-11.561, 4.088, 0.0], [-3.854, 0.0, 1.927], [-5.781, 1.362, 1.927], [0.0, 0.0, 1.927], [-1.927, 1.362, 1.927], [-11.561, 0.0, 1.927], [-13.488, 1.362, 1.927], [-7.708, 0.0, 1.927], [-9.634, 1.362, 1.927], [-1.927, 2.725, 3.854], [-3.854, 4.088, 3.854], [-13.488, 2.725, 3.854], [0.0, 4.088, 3.854], [-9.634, 2.725, 3.854], [-11.561, 4.088, 3.854], [-5.781, 2.725, 3.854], [-7.708, 4.088, 3.854], [-0.003, 0.005, 5.759], [-1.938, 1.352, 5.766], [-11.549, -0.0, 5.779], [-13.483, 1.353, 5.767], [-7.711, -0.007, 5.784], [-9.63, 1.368, 5.792], [-3.874, 0.0, 5.777], [-5.793, 1.368, 5.792], [-15.421, 4.054, 7.648], [-3.875, 4.087, 7.7], [-11.552, 4.088, 7.704], [-7.714, 4.096, 7.718], [-1.958, 2.726, 7.675], [-13.469, 2.726, 7.678], [-5.796, 2.72, 7.735], [-9.633, 2.72, 7.735], [-0.008, 5.481, 9.49], [-3.888, 5.423, 9.643], [-11.546, 5.424, 9.648], [-7.718, 5.475, 9.642], [-1.951, 1.322, 9.571], [-13.481, 1.324, 9.576], [-5.781, 1.372, 9.68], [-9.654, 1.374, 9.68], [-0.008, 4.188, 11.428], [-1.919, 2.712, 11.432], [-13.511, 2.71, 11.442], [-7.721, 4.098, 11.522], [-3.831, 4.074, 11.573], [-11.607, 4.081, 11.584], [-5.814, 2.724, 11.636], [-9.628, 2.721, 11.641], [-7.722, 5.173, 13.628], [-3.189, 5.048, 13.674], [-1.899, 1.611, 13.618], [-12.242, 5.065, 13.684], [-0.008, 3.245, 13.702], [-13.51, 1.643, 13.643], [-9.301, 1.603, 13.71], [-6.149, 1.606, 13.706], [-7.732, 2.952, 15.573], [-0.015, 0.558, 15.544], [-5.189, 0.369, 15.684], [-10.253, 0.361, 15.693], [-2.587, 3.138, 15.713], [-12.887, 3.184, 15.746], [-5.146, 3.116, 16.278], [-10.286, 3.12, 16.272], [-0.039, 3.291, 16.359], [-2.596, 0.412, 16.337], [-12.866, 0.457, 16.346], [-7.708, 0.295, 16.391], [-6.426, 1.813, 17.835], [-1.286, 1.8, 17.825], [-3.872, 4.514, 17.874], [-11.566, 1.816, 17.887], [-14.144, 4.549, 17.881], [-9.0, 4.48, 17.878], [-8.996, 1.79, 18.623], [-14.149, 1.816, 18.622], [-3.859, 1.807, 18.644], [-1.288, 4.524, 18.64], [-6.43, 4.528, 18.637], [-11.557, 4.533, 18.627], [-7.716, 3.148, 20.699], [-5.145, 0.434, 20.706], [-12.854, 3.182, 20.699], [-10.282, 0.424, 20.695], [-2.579, 3.15, 20.707], [-0.01, 0.451, 20.701], [-10.278, 3.167, 20.702], [-7.715, 0.446, 20.711], [-0.008, 3.157, 20.711], [-12.857, 0.436, 20.704], [-5.143, 3.168, 20.714], [-2.579, 0.447, 20.713], [-8.994, 4.523, 22.785], [-6.429, 1.8, 22.788], [-14.132, 4.527, 22.783], [-11.567, 1.802, 22.777], [-3.857, 4.528, 22.79], [-1.288, 1.801, 22.792], [-8.999, 1.8, 23.525], [-6.426, 4.526, 23.524], [-14.132, 1.8, 23.526], [-11.567, 4.525, 23.524], [-3.858, 1.802, 23.525], [-1.287, 4.525, 23.523], [-7.712, 3.164, 25.062], [-5.144, 0.439, 25.062], [-12.849, 3.161, 25.064], [-10.284, 0.437, 25.06], [-2.573, 3.163, 25.064], [-0.001, 0.437, 25.064], [-7.713, 0.436, 25.799], [-5.144, 3.165, 25.8], [-12.852, 0.435, 25.811], [-10.279, 3.161, 25.804], [-2.573, 0.435, 25.796], [-0.002, 3.164, 25.805], [-6.429, 1.801, 27.877], [-3.864, 4.53, 27.878], [-11.562, 1.799, 27.888], [-9.0, 4.528, 27.881], [-1.294, 1.792, 27.878], [-14.141, 4.514, 27.886], [-9.001, 1.786, 27.891], [-6.43, 4.52, 27.884], [-14.138, 1.818, 27.891], [-11.568, 4.512, 27.895], [-3.864, 1.784, 27.884], [-1.296, 4.535, 27.89]]}}], "notes_on_the_results": {"notes": ["in cell 1 the two interfaces together are rich in the semiconductor's anions, as the search could choose among a face's endings and add atoms; a real contact with fewer to draw on could have another barrier", "the search could add or remove atoms at the chemical potentials given, as if from a reservoir, and the interface energy includes what that gained; had the two crystals been their only source, with pure elements left over, the same cells would give 1.48 J/m², or less if those elements reacted in turn"]}, "run_times": ["structure search with the learned potential PET-MAD, 6 runs (157 to 211 atoms): 550 to 1,188 s each on 16 vCPUs (AMD EPYC, Intel Xeon).", "r²SCAN relaxation in our DFT code, 4 runs (157 to 211 atoms): 251 to 826 s each on 16 vCPUs (AMD EPYC).", "r²SCAN single point in our DFT code (157 atoms): 1,111 s on 16 vCPUs (AMD EPYC).", "r²SCAN single point in our DFT code, 3 runs (204 to 211 atoms): 212 to 526 s each on 60 vCPUs (AMD EPYC, Intel Xeon)."]}